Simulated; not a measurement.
{"step": "CH3NC* → CH2NC* + H*", "face": "Ir(111)", "about": "Part of a network of reactions for the thermal atomic layer deposition of Ir on itself. The slab was cut from the crystal at rev-vdW-DF2's lattice (a = 3.859 Å), and is 11.1 Å thick, with its lowest 67% of atoms held. In rev-vdW-DF2's tests of this slab with Cl, CO and an adatom, a finer k-mesh than the energies' moved an energy of adsorption by up to 0.02 eV (1.0%), a wider cell (where the site was the same) by 0.05 eV (2.3%), and more held layers by 0.06 eV (2.9%), where the percentages are of those energies' mean size.", "method": "Plane-wave PAW DFT in our DFT code. rev-vdW-DF2 made the structures and vibrations, from starts that learned potentials proposed, and r²SCAN+rVV10, optB88-vdW and RPBE are single points on those structures. optB88-vdW is close kin to rev-vdW-DF2, so their agreement shows little, and RPBE has no dispersion, so it binds large fragments too weakly. A star marks what is adsorbed. Each fragment is alone in its cell on a clean face, where a film that grows is crowded and rough. Energies are electronic, with no zero-point energy unless they say so. The slab is Ir96, with its lowest 64 atoms held, in a cell of 1.03 nm² by 30 Å, with a dipole correction. Its k-mesh is 2×2 shifted for structures and 3×3 shifted for energies, which are extrapolated from a Gaussian smearing of 0.2 eV. Each energy had a search for lower electronic states. rev-vdW-DF2's also tested for a magnet, and the other methods have spin only where it found one. Wavenumbers are with the slab held still, so by the reduced mass the stretch of a bond to one of its atoms is too low, by up to about half where that atom is much the lighter. Reactants and products are each at their lowest found, and apart, from runs that aren't among those timed here. Atoms count as bonded within 1.22 times the sum of their covalent radii plus 0.1 Å, and hollows of different stacking aren't told apart.", "search": "The learned potential PET-MAD began 18 scans and 40 guesses with the bonds half made, and refined the lowest, which it also tried at 24 other places. Another learned potential climbed from 32 copies of the lowest tops. DFT tried 4 of the lowest paths, and a lower one may exist. Moves between sites and conformers are taken to be faster than the step. One calculator jumped between all these structures, which is the likely cause of any warning on its trajectory's energy.", "known_errors": ["Against 15 barriers of small molecules on Ru, Rh, Ir and NiAl, derived from measurements (three are those of functionals that match molecular beams, one of them RPBE), the mean absolute error was 0.41 eV (46% of the mean size) in rev-vdW-DF2, 0.50 (55%) in r²SCAN+rVV10, 0.35 (39%) in optB88-vdW and 0.16 (18%) in RPBE. On average rev-vdW-DF2 put the 7 from the gas 0.56 eV (77%) too low, the 5 splittings on the surface 0.29 eV (31%) too low and the 3 recombinations 0.28 eV (22%) too high. In rev-vdW-DF2, 29 differences between them of over 0.2 eV (0.87 on average) were 58% off, and 86% had the right sign. So rev-vdW-DF2 missed our pass mark (0.2 eV and 25%, with differences under 50% off and 85% right in sign). RPBE met it. Trends between faces are barely tested. No measured case had a halogen, a precursor or a large ligand, or was on Mo or a silicide.", "A random 162 steps were searched again on PET-MAD alone, about three times as hard and from another seed. In rev-vdW-DF2 its top was over 0.1 eV lower (about 14% of a typical barrier) in 24, and that much higher in 11. Only 10 of the lower ones were converged saddles that lead to the products, and those were at most 0.5 eV lower.", "As a test of the program alone, VASP made r²SCAN+rVV10 single points on the same structures for 1099 steps of smaller fragments without spin. Its barriers differed from our DFT code's by a mean 0.004 eV (0.6% of their mean size), and by at most 0.03."], "outcome": "The top is a saddle that was converged on DFT's forces, with a negative curvature along its mode. DFT relaxations from its two sides gave the structures before and after it. Those could stop at 0.05 eV/Å, so either may be a shelf and no true minimum.", "top_above_the_reactants_eV": {"rev-vdW-DF2": 0.76, "r²SCAN+rVV10": 0.71, "optB88-vdW": 0.92, "RPBE": 1.32, "range": "0.61 eV, 66% of their mean size (0.21 eV without RPBE)"}, "reaction_energy_eV": {"rev-vdW-DF2": 0.15, "r²SCAN+rVV10": 0.13, "optB88-vdW": 0.24, "RPBE": 0.46, "range": "0.33 eV, 135% of their mean size (0.11 eV without RPBE)", "signs": "agree"}, "rates": {"about": "By transition-state theory, at kT/h over the highest in free energy of the top and the two sides, with no tunnelling, diffusion or count of equivalent paths. Where two fragments meet, a constant is per site, and is to be multiplied by both coverages. The adsorbate's atoms vibrate harmonically on a rigid slab, with imaginary modes and those under 50 cm⁻¹ raised to that, which understates the entropy of what is loosely bound.", "°C": [200, 300, 400], "forward": {"rev-vdW-DF2_zero_point_change_to_the_top_eV": -0.17, "rev-vdW-DF2_prefactor_over_the_top_at_300_°C_per_s": "3.0e+10", "log10_rate_constant_per_s": {"rev-vdW-DF2": [4.2, 5.3, 6.0], "r²SCAN+rVV10": [4.7, 5.7, 6.4], "optB88-vdW": [2.5, 3.9, 4.8], "RPBE": [-1.7, 0.4, 1.9], "range": [6.4, 5.3, 4.5], "range_without_RPBE": [2.2, 1.8, 1.6]}}, "backward": {"rev-vdW-DF2_zero_point_change_to_the_top_eV": -0.03, "rev-vdW-DF2_prefactor_over_the_top_at_300_°C_per_s": "8.3e+11", "log10_rate_constant_per_s": {"rev-vdW-DF2": [5.7, 6.7, 7.5], "r²SCAN+rVV10": [6.0, 7.0, 7.7], "optB88-vdW": [5.0, 6.2, 7.0], "RPBE": [3.0, 4.6, 5.7], "range": [3.0, 2.4, 2.0], "range_without_RPBE": [1.0, 0.8, 0.7]}}}, "in_rev-vdW-DF2": {"apart": {"CH3NC*": "C to 1 Ir", "CH2NC*": "C to 3 Ir", "H*": "H to 1 Ir"}, "along_the_path": {"before": {"eV_against_the_top_on_the_structures_mesh": -0.65, "parting_C3–H4_Å": 1.11, "bonded": "C to 3 Ir; N to 1 Ir"}, "top": {"eV_against_the_top_on_the_structures_mesh": 0.0, "parting_C3–H4_Å": 1.76, "bonded": "C to 3 Ir; N to 1 Ir; H to 1 Ir"}, "after": {"eV_against_the_top_on_the_structures_mesh": -0.37, "parting_C3–H4_Å": 3.33, "bonded": "C to 3 Ir; N to 1 Ir; H to 1 Ir"}}, "at_the_top": {"bonds_to_the_slab_Å": {"C1–Ir(s)": [2.0, 2.0, 2.13], "N2–Ir(s)": [2.17], "H4–Ir(s)": [1.68]}, "own_bonds_Å": {"C1–N2": 1.35, "N2–C3": 1.32, "C3–H5": 1.1, "C3–H6": 1.09}, "bader_charge_e": -0.37, "bader_charges_e": {"C1": 0.12, "N2": -1.14, "C3": 0.55, "H4": -0.07, "H5": 0.09, "H6": 0.09}, "work_function_eV": {"clean": 5.75, "with_it": 5.01}, "d_band_centre_of_the_bonded_atoms_when_clean_eV": -2.13, "largest_move_of_a_slab_atom_Å": 0.12, "wavenumbers_cm-1": "493i 122 233 300 333 429 469 521 587 761 878 1083 1121 1358 1437 1604 3008 3134", "structure_Å": "C1 0.00 0.00 1.27; N2 -0.12 1.05 2.11; C3 -1.15 1.34 2.89; H4 -2.46 1.54 1.73; H5 -1.68 0.54 3.41; H6 -1.23 2.36 3.26; Ir(s) 1.46 -0.72 0.11; Ir(s) 0.05 1.75 0.06; Ir(s) -1.39 -0.76 0.05; Ir(s) -2.72 1.68 0.08"}}, "run_times": ["a search for a fragment's poses with the learned potential PET-MAD (102 atoms): 459 s on 16 vCPUs (AMD EPYC).", "a search for a step's saddles with the learned potential PET-MAD (102 atoms): 1,107 s on 16 vCPUs (AMD EPYC).", "rev-vdW-DF2 search for a saddle and its ends in our DFT code, with the learned potential PET-MAD choosing the steps, 2 runs (102 atoms): 589 to 2,871 s each on 16 vCPUs (AMD EPYC, Intel Xeon).", "rev-vdW-DF2 relaxation of a slab in our DFT code (96 atoms): 58 s on 16 vCPUs (AMD EPYC).", "rev-vdW-DF2 single point on a slab in our DFT code, with a search for lower electronic states, 3 runs (96 to 102 atoms): 37 to 456 s each on 16 vCPUs (AMD EPYC).", "r²SCAN+rVV10 single point on a slab in our DFT code, with a search for lower electronic states, 2 runs (96 to 102 atoms): 276 to 451 s each on 16 vCPUs (AMD EPYC, Intel Xeon).", "optB88-vdW single point on a slab in our DFT code, with a search for lower electronic states, 2 runs (96 to 102 atoms): 70 to 79 s each on 16 vCPUs (AMD EPYC).", "RPBE single point on a slab in our DFT code, with a search for lower electronic states, 2 runs (96 to 102 atoms): 52 to 58 s each on 16 vCPUs (AMD EPYC).", "searches for saddles and their ends with a learned potential, and not DFT (102 atoms): 7 s on one shared H100.", "rev-vdW-DF2 force constants of an adsorbate by finite differences in our DFT code (102 atoms): 1,823 s on 16 vCPUs (AMD EPYC)."]}